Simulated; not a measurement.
{"formula": "KMn2O(HPO4)(PO4)", "space_group": "P2_1/m", "property": "electronic permittivity and Born charges", "method": {"name": "HSE06 perturbation theory, with the ions held, on the structure from r²SCAN+U (U = 1.7 eV on Mn), in its magnetic order", "program": "dft", "known_error": "In our tests of HSE06 on 15 magnetic insulators, beside four in which it gave no value or didn't finish, the electronic permittivity was typically 6% from the measured one, and no crystal's mean error was much over 10%, except in two compounds of Eu, whose values were 20 and 51% too high, but no tested crystal was molecular or hydrogen-bonded."}, "notes": ["The indices and the reflectance, at normal incidence, hold well below the gap and above the vibrations, and the polarisability is by Clausius and Mossotti's relation. A single permittivity is a mean over directions, and the single index and the reflectance follow from the mean electronic permittivity. The principal indices are listed lowest first, and the birefringence is their spread.", "Tensors have x along a and y in the plane of a and b, and a Born tensor is that of the atom at its site's listed position, with a row for each direction of the field. An element's sites are numbered in the structure's order.", "The structure's stability wasn't tested in HSE06.", "The remaining notes are on the crystal's structure and ground state.", "In our tests on oxides, the gap in r²SCAN with a U missed measured ones by 0.5 eV on average, and was about as often too wide as too narrow.", "r²SCAN+U can choose the wrong magnetic order, or give one to a crystal that really has none."], "caution": "Some of these results are doubtful; see the notes after them.", "structure": {"cell": {"a": 6.253, "b": 6.911, "c": 8.85, "beta": 107.56}, "sites": [["K", "2e", 0.4472, 0.25, 0.8287], ["Mn", "2a", 0, 0, 0], ["Mn", "2e", 0.9627, 0.25, 0.2871], ["H", "2e", 0.5799, 0.25, 0.4941], ["P", "2e", 0.3895, 0.25, 0.1904], ["P", "2e", 0.9324, 0.25, 0.6543], ["O", "2e", 0.0196, 0.25, 0.5114], ["O", "2e", 0.2877, 0.25, 0.3285], ["O", "2e", 0.6433, 0.25, 0.2629], ["O", "2e", 0.6672, 0.25, 0.6059], ["O", "2e", 0.9179, 0.25, 0.0624], ["O", "4f", 0.0165, 0.0709, 0.7566], ["O", "4f", 0.3153, 0.0685, 0.0852]], "relaxed_in": "r²SCAN+U (U = 1.7 eV on Mn)", "starting_structure": "a measured one from the Crystallography Open Database"}, "values": {"electronic_permittivity": 3.13, "refractive_index": 1.77, "principal_refractive_indices": [1.754, 1.757, 1.794], "birefringence": 0.04, "reflectance_below_the_gap": 0.077, "electronic_polarisability_Å3_per_formula_unit": 18.1, "electronic_permittivity_tensor": [[3.12, 0, -0.06], [0, 3.08, 0], [-0.06, 0, 3.18]], "born_charges_e": [{"site": "K", "mean": 1.22, "tensor": [[1.39, 0, -0.06], [0, 1.19, 0], [0.05, 0, 1.09]]}, {"site": "Mn1", "mean": 3.29, "tensor": [[2.7, 0.09, 0.06], [0.19, 4.16, 0.86], [0.07, 0.94, 3.01]]}, {"site": "Mn2", "mean": 3.54, "tensor": [[4.03, 0, -0.56], [0, 2.69, 0], [-0.4, 0, 3.89]]}, {"site": "H", "mean": 0.69, "tensor": [[0.72, 0, 0.48], [0, 0.3, 0], [0.26, 0, 1.05]]}, {"site": "P1", "mean": 3.88, "tensor": [[4.53, 0, 0.61], [0, 3.74, 0], [0.18, 0, 3.37]]}, {"site": "P2", "mean": 3.92, "tensor": [[3.19, 0, -0.2], [0, 3.84, 0], [-0.52, 0, 4.73]]}, {"site": "O1", "mean": -2.05, "tensor": [[-1.42, 0, 0.98], [0, -0.96, 0], [1.24, 0, -3.77]]}, {"site": "O2", "mean": -1.74, "tensor": [[-2.71, 0, 0.29], [0, -1.02, 0], [0.2, 0, -1.48]]}, {"site": "O3", "mean": -2.08, "tensor": [[-3.95, 0, -0.95], [0, -1.03, 0], [-0.53, 0, -1.27]]}, {"site": "O4", "mean": -1.39, "tensor": [[-1.82, 0, -0.48], [0, -0.82, 0], [-0.4, 0, -1.51]]}, {"site": "O5", "mean": -2.02, "tensor": [[-0.95, 0, 0.44], [0, -3.07, 0], [0.44, 0, -2.03]]}, {"site": "O6", "mean": -1.89, "tensor": [[-1.05, 0.02, 0.15], [0.13, -2.54, 0.64], [0.13, 0.78, -2.07]]}, {"site": "O7", "mean": -1.74, "tensor": [[-1.8, -0.44, -0.47], [-0.53, -1.97, -0.66], [-0.42, -0.54, -1.47]]}]}, "ground_state": {"method": "r²SCAN+U", "program": "dft", "energy_above_hull_meV_per_atom": 0, "magnetic_order": "ferromagnetic"}, "notes_on_the_results": {"notes": ["Where the gap without exact exchange is narrow or closed, as it is here, HSE06's electronic permittivity can be far off."]}, "run_times": {"this_property": ["HSE06 single point (30 atoms, 24 k-points, spin-polarised): 6.0 min on 16 vCPUs (AMD EPYC).", "HSE06 DFPT permittivity and Born charges with their ground state (30 atoms, 24 k-points, further k-points of its own for the field's response, spin-polarised): 8.9 min on 32 vCPUs (AMD EPYC).", "Together these used 6.4 vCPU-hours."]}}